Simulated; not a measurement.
{"material": "amorphous Si₃₉Al₃₃Sr₂₈ oxide", "family": "silicate glasses and oxynitrides", "design": {"base": "Si", "second": "Sr", "second_percent": 28, "third": "Al", "third_percent": 33, "fourth": null, "fourth_percent": 0, "nitrogen": 0}, "nominal_atomic_percent": {"Al": 12.92, "O": 60.86, "Si": 15.26, "Sr": 10.96}, "method": "The learned potential PET-MAD-S 1.6 cooled 6 melts of about 98 atoms (starting temperature 3900 to 4300 K) at 86 to 95 K/ps, with its pressure corrected to DFT's, to 45% of their starting temperature, and then to 300 K in a few ps. r²SCAN+rVV10 then relaxed each glass's atoms and volume at 0 K. Springs kept the hot anions from pairing. So fast a quench leaves more disorder than a real glass has, and the composition may really crystallise or unmix. VASP then calculated the cells in r²SCAN+rVV10 at one k-point, without spin. A cell counts as relaxed if no force is over 0.15 eV/Å. A learned potential proposes how the ions follow a strain or a field, and directions in which it slides are pinned. That can leave one cell's modulus a fifth too high. The moduli are Voigt's averages, an upper bound. Neighbours are counted within 1.32 times the cation's usual distance to its three nearest anions, and their means are over the cations. The mean bond length averages each kind of bond's median. The formation energy is from the elements' crystals and molecules, whose runs had their own cutoff and k-meshes, with no correction. The electrons' responses are plain r²SCAN's. The spectrum is of independent electrons on a finer mesh, with the empty bands raised by HSE06's shift. Tauc's line is fitted where α is 30,000 to 200,000 per cm, and no gap is given where it ends well below the cells' lowest transitions. The index is at 633 nm, from ε∞ in a finite field, with that spectrum's dispersion.", "check_against_measurements": {"summary": "Against measurements on dense films and bulk glasses of oxides and oxynitrides, this method's mean error, and its root-mean-square error in a change, were: density 1% low and 5% (45 cases); Young's modulus 18% low and 21% (29 cases); index 1% high and 3% (34 cases); dielectric constant κ 3% low and 37% (76 cases); Tauc gap 13% low and 23% (31 cases, and 1 with no value). Over amorphous materials of all sorts, they were 1% high and 2% for 50 bond lengths, and 1% high and 13% for 53 coordination numbers. No formation energy or thermal conductivity was compared.", "properties": {"density": {"bar": "met", "least_change_taken_as_resolved": "12%"}, "Young's modulus": {"bar": "missed, with an error in a change of 21% (23% among films), against a bar of 11% and 64% for predicting no change", "least_change_taken_as_resolved": "26%"}, "refractive index": {"bar": "missed, with an error in a change of 4.1% among films, against a bar of 3.5% and 19% for predicting no change", "least_change_taken_as_resolved": "7%"}, "dielectric constant κ": {"bar": "missed, with an error in a change of 37% (45% among films), against a bar of 15% and 90% for predicting no change", "least_change_taken_as_resolved": "45%"}, "Tauc gap": {"bar": "missed, with an error in a change of 23%, against a bar of 9% and 39% for predicting no change", "least_change_taken_as_resolved": "26%"}, "mean bond length": {"bar": "missed, with an error in a change of 2.7% among films, against a bar of 2% and 22% for predicting no change", "least_change_taken_as_resolved": "4%"}, "mean coordination number": {"bar": "missed, with an error in a change of 13% (15% among films), against a bar of 10% and 69% for predicting no change", "least_change_taken_as_resolved": "17%"}}}, "density_g_per_cm3": {"mean": 3.149, "standard_error": 0.01, "cells": 6}, "youngs_modulus_gpa": {"mean": 73.311, "standard_error": 2.79, "cells": 6}, "refractive_index": {"mean": 1.595, "standard_error": 0.001, "cells": 4}, "static_dielectric_constant": {"mean": 7.843, "standard_error": 0.332, "cells": 4}, "tauc_gap_ev": {"mean": 5.998, "standard_error": 0.036, "cells": 4}, "mean_coordination": {"mean": 4.844, "standard_error": 0.04, "cells": 6}, "mean_bond_length_angstrom": {"mean": 2.049, "standard_error": 0.008, "cells": 6}, "formation_energy_ev_per_atom": {"mean": -3.191, "standard_error": 0.002, "cells": 6}, "reuss_lower_bound_on_youngs_modulus_gpa": 65.09, "neighbours": {"Al": {"O": {"number": 4.263, "median_distance_angstrom": 1.772}}, "O": {"Al": {"number": 0.903, "median_distance_angstrom": 1.772}, "Si": {"number": 1.006, "median_distance_angstrom": 1.627}, "Sr": {"number": 1.209, "median_distance_angstrom": 2.607}}, "Si": {"O": {"number": 4.011, "median_distance_angstrom": 1.627}}, "Sr": {"O": {"number": 6.677, "median_distance_angstrom": 2.607}}}, "spectrum": {"note": "Near and below the gap it includes the defect states that so fast a quench leaves.", "photon_energy_ev": [5.0, 5.5, 6.0, 6.5, 7.0, 7.5, 8.0, 8.5, 9.0], "epsilon_2": [0.0, 0.01, 0.032, 0.093, 0.206, 0.375, 0.629, 0.964, 1.343]}, "notes_on_the_results": {"remarks": ["HSE06's highest filled and lowest empty levels at Γ, which may be a defect's, lie 5.37, 4.95, 5.55, 5.25 eV apart in the cells. It puts the six levels on each side of the gap 1.11 eV further apart, on average, than r²SCAN does.", "Tauc's line is fitted to the cells' mean r²SCAN spectrum of independent electrons, raised by that much, where α is 30,000 to 200,000 cm⁻¹. α first reaches 10,000 cm⁻¹ at 6.25 eV and 100,000 cm⁻¹ at 7.75 eV.", "The cells' own indices are 1.592, 1.595, 1.598, 1.597, and those cells' mean density is 3.153 g/cm³."]}, "run_times": ["melt and quench on the learned potential PET-MAD-S 1.6 (with VASP's single points, to correct its pressure), 6 runs (95 to 102 atoms): 6,938 to 9,009 s each on 4 vCPUs (AMD EPYC).", "r²SCAN+rVV10 relaxation in VASP, 6 runs (95 to 102 atoms): 384 to 1,724 s each on 16 vCPUs (AMD EPYC, Intel Xeon).", "r²SCAN response to a field in VASP, 4 runs (95 to 102 atoms): 631 to 1,590 s each on 16 vCPUs (AMD EPYC, Intel Xeon).", "r²SCAN response to a field in VASP (again, by damped steps, as the Born charges had missed their sum rule) (97 atoms): 2,276 s on 16 vCPUs (AMD EPYC).", "r²SCAN+rVV10 force constants in VASP, 4 runs (95 to 102 atoms): 432 to 1,321 s each on 16 vCPUs (AMD EPYC, Intel Xeon).", "r²SCAN+rVV10 elastic constants in VASP, 6 runs (95 to 102 atoms): 811 to 1,692 s each on 16 vCPUs (AMD EPYC, Intel Xeon).", "HSE06 levels in VASP, 4 runs (95 to 102 atoms): 165 to 212 s each on 16 vCPUs (AMD EPYC, Intel Xeon).", "r²SCAN optical spectrum in VASP, 4 runs (95 to 102 atoms): 451 to 881 s each on 16 vCPUs (AMD EPYC, Intel Xeon)."]}